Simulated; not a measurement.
{"formula": "YInGa2S6", "space_group": "C2/c", "property": "orbital make-up of the electronic states", "method": {"name": "r²SCAN, with Löwdin's projections of the states", "program": "our DFT code", "known_error": "In our tests on 61 crystals, our DFT code and VASP agreed within 0.05 eV on a centre and 1 point on a share nine times in ten, but another choice of orbitals often changes a share by 10 to 60% of itself, and typically moves a centre by 0.1 eV, or by 0.3 for an early metal's d and 0.7 for a metal's p."}, "notes": ["Our DFT code projects the states on free atoms' orbitals, made orthogonal by Löwdin's method, and our own script averages over energy, so counts and shares are approximate.", "A shell's centre is the mean energy of the middle 80% of its filled states, over all its element's atoms, and its marks are the means around their 10% and 90% points. Its count includes its share of the bonds, so a formally empty shell has one too.", "Energies are from the valence-band top, and states are counted down to −17 eV. A shell may have gaps between its marks, so its centre is a mean and needn't be a level. Weight in a distant band can pull a mark far out, and the centre too.", "The shares of the highest filled and the lowest empty state are means over any states that are degenerate with them. Those within 0.3 eV can differ, since a flatter band nearby can outweigh that state.", "The rest of the states lies in shells that aren't named, such as most elements' outer s, or in no orbital, as between the atoms. Most metals' empty p shells aren't projected on, so their neighbours' counts and shares take in part of that weight.", "The d shell of Y is wide enough to take in part of the neighbours' states, so its weight in the filled states can be too high.", "These states are calculated without spin–orbit coupling, which would split In 5p.", "The remaining notes are on the crystal's structure and ground state.", "The gap in r²SCAN is typically 20 to 30% too narrow, by our tests."], "structure": {"cell": {"a": 12.234, "b": 11.621, "c": 6.551, "beta": 101.7}, "sites": [["Y", "4e", 0, 0.0978, 0.25], ["In", "4e", 0, 0.7166, 0.25], ["Ga", "8f", 0.1886, 0.4145, 0.2881], ["S", "8f", 0.1185, 0.0926, 0.6478], ["S", "8f", 0.1269, 0.2552, 0.1042], ["S", "8f", 0.1387, 0.4206, 0.608]], "relaxed_in": "r²SCAN", "starting_structure": "a calculated one from the Alexandria database"}, "values": {"filled_shells": {"Y 4d": {"electrons_per_atom": 1.6, "centre_eV": null, "lower_mark_eV": null, "upper_mark_eV": -1.2}, "In 5s": {"electrons_per_atom": 0.9, "centre_eV": -6.14, "lower_mark_eV": -12.5, "upper_mark_eV": -3.4}, "In 5p": {"electrons_per_atom": 1.5, "centre_eV": null, "lower_mark_eV": null, "upper_mark_eV": -2.0}, "Ga 4s": {"electrons_per_atom": 0.9, "centre_eV": -7.71, "lower_mark_eV": -13.2, "upper_mark_eV": -4.5}, "Ga 4p": {"electrons_per_atom": 1.6, "centre_eV": null, "lower_mark_eV": null, "upper_mark_eV": -2.0}, "S 3p": {"electrons_per_atom": 4.7, "centre_eV": -2.22, "lower_mark_eV": -5.0, "upper_mark_eV": -0.6}}, "shares_within_0.3_eV_of_the_valence_band_top_percent": {"S 3p": 95, "Y 4d": 1, "Ga 4p": 1, "the rest": 2}, "shares_within_0.3_eV_of_the_conduction_band_bottom_percent": {"In 5s": 29, "S 3p": 23, "Y 4d": 16, "Ga 4s": 10, "Ga 4p": 7, "the rest": 16}, "shares_of_the_highest_filled_state_percent": {"S 3p": 97, "Y 4d": 1, "the rest": 2}, "shares_of_the_lowest_empty_state_percent": {"In 5s": 25, "S 3p": 22, "Ga 4s": 21, "Y 4d": 5, "Ga 4p": 2, "the rest": 26}}, "ground_state": {"method": "r²SCAN", "program": "our DFT code", "energy_above_hull_meV_per_atom": 51, "magnetic_order": "none"}, "notes_on_the_results": {"notes": ["Part of Y 4d lies far down, among the s bands, which pull its lower mark down to −11.9 eV, and can pull its centre too, which comes out at −3.56 eV, so neither is given as a value.", "Part of In 5p lies far down, among the s bands, which pull its lower mark down to −12.7 eV, and can pull its centre too, which comes out at −5.90 eV, so neither is given as a value.", "Part of Ga 4p lies far down, among the s bands, which pull its lower mark down to −12.5 eV, and can pull its centre too, which comes out at −5.99 eV, so neither is given as a value."]}, "run_times": {"this_property": ["Our DFT code, r²SCAN single point with density of states (20 atoms, 36 k-points, 441-point k-mesh for the density of states): 39 s on 16 vCPUs (AMD EPYC)."]}}